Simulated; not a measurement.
{"formula": "Sc4FeSb", "space_group": "C2/c", "property": "magnetic moments under pressure", "method": {"name": "r²SCAN, from cells of slightly less and more volume with the shape and atoms relaxed, at 0 K", "program": "dft", "known_error": "In our tests of r²SCAN on three strongly magnetic metals, the net moment's fall with pressure was within 12% of the measured one in two of them, but three times too small in YFe₂, and in 29 crystals whose d ln m/d ln V was 1 or more, another meta-GGA found no magnetic order in half, and typically differed by a factor of two in the rest."}, "notes": ["The values leave out spin–orbit coupling.", "The remaining notes are on the crystal's structure and ground state.", "r²SCAN puts the magnetic metals Cr, Fe and Co too low in energy beside many of their compounds, so one that has been made can seem unstable, most of all where that element is among its competing phases.", "r²SCAN can give a metal moments that are too large, or that the real one lacks, and can choose the wrong order."], "structure": {"cell": {"a": 8.254, "b": 12.534, "c": 5.522, "beta": 112.66}, "sites": [["Sc", "8f", 0.1082, 0.1699, 0.0658], ["Sc", "8f", 0.2201, 0.4267, 0.3508], ["Fe", "4e", 0, -0.0001, 0.25], ["Sb", "4e", 0, 0.627, 0.25]], "relaxed_in": "r²SCAN", "starting_structure": "a calculated one from the Alexandria database"}, "values": {"log_moment_slope_with_log_volume": 0.43, "hydrostatic_bulk_modulus_GPa": 63.6}, "ground_state": {"method": "r²SCAN", "program": "dft", "energy_above_hull_meV_per_atom": 80, "magnetic_order": "ferrimagnetic"}, "notes_on_the_results": {"notes": ["With 2% less and more volume (steps of 0.02 in ln V), and the shape and atoms relaxed, in the same magnetic order, the pressure changes by +1.33 and −1.21 GPa, which is a bulk modulus of 63.6 GPa. Each 1% of volume changes a by 0.39%, b by 0.35% and c by 0.34%, and the angles too.", "The integral of the spin density's size, which is 0.82 μB per atom, changes by −0.91% when squeezed and by +0.82% when stretched, so d ln m/d ln V is 0.43. The net moment changes by +0.012 and −0.013 μB per formula unit."]}, "run_times": {"this_property": ["r²SCAN relaxation in a fixed cell, 9 runs (12 atoms, 320 k-points, spin-polarised): from 47 s (3 steps) to 3.6 min (4 steps) on 16 vCPUs, summing to 21 min."]}}